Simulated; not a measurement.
{"step": "NH3* + Cl* → NH2* + HCl*", "face": "Co(0001)", "about": "Part of a network of reactions for the thermal atomic layer deposition of Co on itself. The slab was cut from the crystal at rev-vdW-DF2's lattice (a = 2.478, c = 4.003 Å), and is 6.0 Å thick, with its lowest 50% of atoms held. It's a magnet in rev-vdW-DF2, with up to 1.7 μB on an atom, and the learned potentials that proposed its structures take no spin. In rev-vdW-DF2's tests of this slab with Cl, CO and an adatom, a finer k-mesh than the energies' moved an energy of adsorption by up to 0.02 eV (1.2%), a wider cell (where the site was the same) by 0.01 eV (0.7%), and more held layers by 0.02 eV (0.9%), where the percentages are of those energies' mean size. r²SCAN+rVV10 makes the clean slab a stronger magnet than rev-vdW-DF2 does (1.80 μB an atom against 1.67), and can stand apart on it: counted from CH₄ and H₂, it puts a C atom 0.67 eV higher, against at most 0.13 on the pure metals without spin.", "method": "Plane-wave PAW DFT in our DFT code. rev-vdW-DF2 made the structures and vibrations, from starts that learned potentials proposed, and r²SCAN+rVV10, optB88-vdW and RPBE are single points on those structures. optB88-vdW is close kin to rev-vdW-DF2, so their agreement shows little, and RPBE has no dispersion, so it binds large fragments too weakly. A star marks what is adsorbed. Each fragment is alone in its cell on a clean face, where a film that grows is crowded and rough. Energies are electronic, with no zero-point energy unless they say so. The slab is Co64, with its lowest 32 atoms held, in a cell of 0.85 nm² by 22.5 Å, with a dipole correction. Its k-mesh is 2×2 shifted for structures and 3×3 shifted for energies, which are extrapolated from a Gaussian smearing of 0.2 eV. Each energy had a search for lower electronic states. rev-vdW-DF2's also tested for a magnet, and the other methods have spin only where it found one. Reactants and products are each at their lowest found, and apart, from runs that aren't among those timed here.", "search": "The learned potential PET-MAD began 36 scans and 80 guesses with the bonds half made, and refined the lowest.", "known_errors": ["Against 9 binding energies of H, O and small molecules on Ru, Rh and Ir, derived from measurements, the mean absolute error was 0.33 eV (29% of the mean size) in rev-vdW-DF2, 0.49 (43%) in r²SCAN+rVV10, 0.33 (29%) in optB88-vdW and 0.29 (25%) in RPBE. In rev-vdW-DF2, all of them were too strong. RPBE's error is mostly that of NH₃ and two alkanes, which it binds too weakly or not at all. In rev-vdW-DF2, 7 differences between them of over 0.2 eV (0.61 on average) were 25% off, and 100% had the right sign. So rev-vdW-DF2 missed our pass mark (0.2 eV and 25%, with differences under 50% off and 85% right in sign). Trends between faces are barely tested. No measured case had a halogen, a precursor or a large ligand, or was on Mo or a compound.", "A random 162 steps were searched again on PET-MAD alone, about three times as hard and from another seed. In rev-vdW-DF2 its top was over 0.1 eV lower (about 14% of a typical barrier) in 24, and that much higher in 11. Only 10 of the lower ones were converged saddles that lead to the products, and those were at most 0.5 eV lower.", "As a test of the program alone, VASP made r²SCAN+rVV10 single points on the same structures for 1099 steps of smaller fragments without spin. Its barriers differed from our DFT code's by a mean 0.004 eV (0.6% of their mean size), and by at most 0.03."], "outcome": "Its barrier is unknown, which doesn't show that the step is slow. The search with the potential found no path from these reactants to these products.", "reaction_energy_eV": {"rev-vdW-DF2": 1.76, "r²SCAN+rVV10": 1.91, "optB88-vdW": 1.74, "RPBE": 1.7, "range": "0.21 eV, 12% of their mean size (0.17 eV without RPBE)", "signs": "agree"}, "run_times": ["a search for a fragment's poses with the learned potential PET-MAD (68 atoms): 150 s on 16 vCPUs (Intel Xeon).", "a search for a step's saddles with the learned potential PET-MAD (69 atoms): 1,047 s on 16 vCPUs (Intel Xeon)."]}